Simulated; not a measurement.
{"material": "amorphous Ge₇Se₇₃Te₂₀", "family": "selector and phase-change alloys", "design": {"base": "Se", "second": "Ge", "second_percent": 7, "third": "Te", "third_percent": 20, "fourth": null, "fourth_percent": 0}, "nominal_atomic_percent": {"Ge": 7.0, "Se": 73.0, "Te": 20.0}, "method": "One cell of this glass, which learned potentials quenched from the melt and DFT then relaxed. One cell's values scatter about the glass's. The melts were cooled under a load, which was chosen to bring six trial glasses near their measured densities. So fast a quench leaves more disorder than a real glass has, and the composition may really crystallise or unmix. VASP then calculated the cells in r²SCAN+rVV10 at one k-point, without spin. A cell counts as relaxed if no force is over 0.15 eV/Å. A learned potential proposes how the ions follow a strain or a field, and directions in which it slides are pinned. That can leave one cell's modulus a fifth too high. The moduli are Voigt's averages, an upper bound. Neighbours are counted within 0.4 Å of the sum of their covalent radii but not across four-membered rings, and their means are over the atoms. The mean bond length averages each kind of bond's median. The formation energy is from the elements' crystals and molecules, whose runs had their own cutoff and k-meshes, with no correction. The electrons' responses are plain r²SCAN's. The spectrum is of independent electrons on a finer mesh, with the empty bands raised by HSE06's shift. Tauc's line is fitted where α is 100,000 to 400,000 per cm. The index is at 1550 nm, from that spectrum alone. The index leaves out the defects' absorption, below the Tauc gap or under 0.25 eV in r²SCAN. A nearly gapless cell's index can be a fifth from the others'.", "check_against_measurements": {"summary": "Against measurements on chalcogenide films and glasses, this method's mean error, and its root-mean-square error in a change, were: density 3% low and 4% (32 cases, and 1 with no value); Young's modulus 14% low and 20% (32 cases); index 7% high and 11% (18 cases); dielectric constant κ 4% high and 24% (8 cases, and 2 with no value); Tauc gap 22% low and 29% (27 cases). Over amorphous materials of all sorts, they were 1% high and 2% for 50 bond lengths, and 1% high and 13% for 53 coordination numbers. Between like materials the Tauc gap did no better than predicting no change. There were too few cases to judge dielectric constant κ. No formation energy or thermal conductivity was compared.", "properties": {"density": {"bar": "met", "least_change_taken_as_resolved": "10%"}, "Young's modulus": {"bar": "missed, with an error in a change of 20%, against a bar of 13% and 44% for predicting no change", "least_change_taken_as_resolved": "22%"}, "refractive index": {"bar": "missed, with an error in a change of 11%, against a bar of 3.5% and 22% for predicting no change", "least_change_taken_as_resolved": "13%"}, "mean bond length": {"bar": "missed, with an error in a change of 2.7% among films, against a bar of 2% and 22% for predicting no change", "least_change_taken_as_resolved": "4%"}, "mean coordination number": {"bar": "missed, with an error in a change of 13% (15% among films), against a bar of 10% and 69% for predicting no change", "least_change_taken_as_resolved": "17%"}}, "failed": {"Tauc gap, between like materials": "an error in a change of 29%, against a bar of 9% and 24% for predicting no change"}}, "atoms_in_the_cell": {"Ge": 7, "Se": 73, "Te": 20}, "density_g_per_cm3": 4.642, "youngs_modulus_gpa": 15.655, "mean_coordination": 2.2, "mean_bond_length_angstrom": 2.471, "formation_energy_ev_per_atom": 0.034, "bulk_modulus_gpa": 11.968, "shear_modulus_gpa": 6.106, "failures": [], "structure_from_the_learned_potential": {"cubic_cell_side_angstrom": 14.632, "positions_angstrom": {"Ge": [[4.894, 13.604, 5.835], [8.923, 13.677, 3.138], [5.407, 12.412, 2.213], [7.883, 6.327, 3.926], [3.876, 11.95, 12.359], [7.242, 12.648, 11.557], [5.485, 5.152, 1.705]], "Se": [[1.503, 12.388, 6.784], [11.845, 4.627, 4.165], [14.02, 5.468, 1.234], [13.526, 11.733, 2.053], [4.626, 10.407, 10.736], [9.551, 9.313, 13.816], [6.007, 3.502, 3.364], [1.739, 3.942, 5.024], [2.117, 2.806, 8.179], [6.834, 11.983, 8.073], [6.335, 10.575, 1.022], [7.158, 6.506, 13.408], [14.174, 10.674, 13.28], [2.818, 1.102, 13.184], [3.305, 12.855, 1.093], [0.848, 10.635, 11.309], [9.749, 11.875, 1.835], [1.827, 12.805, 11.537], [6.771, 14.359, 2.251], [8.477, 8.61, 6.446], [11.517, 8.074, 13.932], [1.809, 7.746, 13.922], [0.249, 2.156, 4.457], [9.977, 10.695, 11.934], [7.27, 6.5, 6.209], [0.512, 5.9, 7.976], [3.639, 6.041, 7.998], [10.408, 0.872, 2.73], [3.985, 2.103, 0.368], [12.623, 3.718, 0.623], [0.207, 7.611, 10.793], [9.248, 12.855, 12.793], [8.846, 13.28, 5.464], [9.198, 1.864, 8.628], [7.456, 13.747, 9.444], [4.215, 8.13, 7.176], [5.001, 11.661, 4.429], [2.403, 8.88, 5.915], [0.993, 1.824, 2.245], [5.466, 13.662, 12.769], [3.291, 1.074, 2.385], [6.581, 0.554, 5.982], [4.525, 12.269, 7.792], [13.203, 14.327, 7.999], [6.244, 7.253, 2.5], [9.256, 4.145, 8.061], [8.425, 2.669, 12.113], [14.259, 0.579, 9.906], [6.884, 10.295, 11.48], [13.353, 2.639, 7.057], [9.859, 7.598, 3.604], [0.528, 5.806, 5.627], [11.082, 1.402, 9.921], [12.892, 12.613, 13.094], [5.106, 7.526, 13.254], [13.058, 12.036, 8.782], [8.009, 9.002, 8.706], [8.302, 4.036, 3.414], [8.12, 10.355, 2.546], [5.953, 3.256, 8.944], [12.813, 8.385, 5.994], [2.93, 0.279, 5.493], [10.909, 5.987, 12.987], [10.701, 2.842, 11.782], [10.48, 4.675, 0.266], [2.472, 6.714, 3.016], [13.715, 8.369, 3.793], [12.286, 9.811, 2.607], [13.861, 13.027, 3.962], [3.447, 10.852, 14.426], [3.095, 5.111, 1.465], [9.326, 7.447, 9.897], [6.675, 4.419, 14.402]], "Te": [[4.269, 2.183, 6.785], [7.652, 5.305, 9.789], [2.148, 0.637, 9.531], [14.066, 14.294, 0.096], [12.452, 7.732, 9.925], [14.367, 6.34, 13.26], [12.666, 5.204, 8.457], [10.688, 11.256, 8.312], [10.942, 6.481, 5.727], [0.374, 1.839, 13.265], [10.718, 0.652, 0.201], [8.041, 0.925, 14.04], [1.666, 12.189, 4.264], [11.234, 2.712, 5.735], [4.966, 2.434, 11.049], [1.458, 8.684, 1.58], [0.676, 10.024, 7.445], [3.038, 4.414, 11.683], [4.155, 6.718, 10.794], [10.552, 11.22, 5.587]]}}, "structure_relaxed_by_dft": {"cubic_cell_side_angstrom": 14.669, "positions_angstrom": {"Ge": [[4.829, 13.684, 5.972], [9.065, 13.909, 3.101], [5.526, 12.607, 2.312], [7.909, 6.389, 3.938], [3.979, 12.031, 12.588], [7.346, 12.682, 11.641], [5.492, 5.234, 1.741]], "Se": [[1.41, 12.266, 6.885], [11.57, 4.662, 4.295], [14.012, 5.635, 1.222], [13.752, 11.513, 2.012], [4.659, 10.527, 10.903], [9.57, 9.336, 13.956], [5.963, 3.617, 3.438], [1.559, 3.83, 4.834], [2.282, 2.78, 8.307], [6.837, 12.109, 8.145], [6.444, 10.744, 1.159], [7.165, 6.455, 13.376], [14.14, 10.683, 13.19], [2.818, 1.074, 13.286], [3.381, 12.972, 1.227], [0.993, 10.763, 11.345], [9.883, 12.075, 1.823], [1.918, 12.89, 11.74], [6.888, 14.564, 2.263], [8.365, 8.705, 6.521], [11.512, 8.147, 14.362], [1.993, 7.464, 13.874], [0.096, 1.977, 4.372], [10.068, 10.585, 11.989], [7.207, 6.593, 6.221], [0.447, 5.612, 7.999], [3.545, 5.767, 7.72], [10.453, 1.136, 2.578], [3.936, 2.169, 0.385], [12.672, 3.787, 0.739], [0.001, 7.612, 10.965], [9.498, 12.804, 12.668], [9.044, 13.553, 5.452], [9.199, 1.864, 8.717], [7.42, 13.866, 9.56], [4.175, 7.774, 6.695], [5.192, 11.815, 4.542], [2.223, 8.715, 5.742], [1.025, 1.764, 2.217], [5.631, 13.69, 12.987], [3.366, 1.125, 2.449], [6.424, 0.718, 6.267], [4.511, 12.325, 7.923], [13.171, 14.191, 8.093], [6.352, 7.334, 2.427], [9.084, 4.06, 7.776], [8.549, 3.041, 12.053], [14.302, 0.511, 9.901], [6.918, 10.335, 11.61], [13.288, 2.541, 6.958], [9.892, 7.675, 3.748], [0.367, 5.609, 5.637], [11.177, 1.626, 9.873], [12.989, 12.68, 13.046], [5.249, 7.606, 12.824], [13.028, 11.949, 8.951], [7.918, 9.029, 8.813], [8.287, 4.069, 3.516], [8.257, 10.607, 2.68], [5.937, 3.11, 8.937], [12.905, 8.44, 6.091], [2.892, 0.334, 5.526], [11.034, 6.102, 13.228], [10.804, 3.164, 11.714], [10.527, 4.748, 0.403], [2.472, 6.823, 3.028], [13.639, 8.26, 3.873], [12.281, 9.838, 2.733], [14.1, 13.055, 3.742], [3.465, 10.929, 14.631], [3.098, 5.114, 1.607], [9.261, 7.415, 9.925], [6.558, 4.432, 14.438]], "Te": [[4.261, 2.4, 6.57], [7.646, 5.292, 9.612], [2.167, 0.577, 9.584], [14.128, 14.262, 0.137], [12.404, 7.58, 9.865], [14.55, 6.059, 13.238], [12.631, 4.982, 8.484], [10.654, 11.276, 8.361], [10.825, 6.553, 5.957], [0.342, 1.757, 13.335], [10.73, 0.668, 0.085], [8.213, 1.062, 13.75], [1.787, 12.221, 4.386], [11.157, 2.579, 5.678], [4.911, 2.394, 11.057], [1.351, 8.555, 1.349], [0.677, 9.835, 7.421], [3.029, 4.462, 11.633], [4.295, 6.574, 10.459], [10.565, 11.389, 5.63]]}}, "run_times": ["melt and quench on a learned NEP in LAMMPS, and an anneal on PET-MAD-S 1.6, 6 runs (100 atoms): 658 to 1,035 s each on 4 vCPUs (AMD EPYC, Intel Xeon).", "r²SCAN+rVV10 relaxation in VASP, 6 runs (100 atoms): 795 to 3,499 s each on 16 vCPUs (AMD EPYC, Intel Xeon).", "r²SCAN response to a field in VASP, 3 runs (100 atoms): 2,787 to 3,621 s each on 16 vCPUs (AMD EPYC).", "r²SCAN+rVV10 force constants in VASP, 3 runs (100 atoms): 601 to 793 s each on 16 vCPUs (AMD EPYC, Intel Xeon).", "r²SCAN+rVV10 elastic constants in VASP, 6 runs (100 atoms): 864 to 1,764 s each on 16 vCPUs (AMD EPYC, Intel Xeon).", "HSE06 levels in VASP, 4 runs (100 atoms): 192 to 357 s each on 16 vCPUs (AMD EPYC, Intel Xeon).", "r²SCAN optical spectrum in VASP, 4 runs (100 atoms): 560 to 910 s each on 16 vCPUs (AMD EPYC, Intel Xeon).", "r²SCAN response to a field in VASP, with no result: 166 s on 16 vCPUs (AMD EPYC)."]}